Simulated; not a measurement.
{"formula": "MgNi3C", "space_group": "Pm-3m", "property": "sound speeds, the Debye temperature, and rough estimates of the thermal conductivity", "method": {"name": "Christoffel's equation for sound, starting from the crystal as relaxed in LDA", "program": "dft", "run_in": "LDA", "by_quantity": ["Debye temperature, longitudinal speed of sound, transverse speed of sound: LDA, from the elastic constants"], "in_general": "The elastic constants, from strained cells in the ground state's own method, give the speeds and the Debye temperature. Cahill's model gives the conductivity of a glass, and Slack's formula a rough one for the crystal, with no scattering calculated and the anharmonicity guessed from Poisson's ratio. In our test on 51 measured crystals, with r²SCAN's elastic constants, Slack's was typically off by a factor of 2.6, either way. The ground state's own program gives the stresses. Our own scripts fit the elastic constants to them, and apply the published formulas."}, "values": {"longitudinal_sound_speed_of_a_polycrystal_in_km/s": 6.6, "shear_sound_speed_of_a_polycrystal_in_km/s": 3.07, "Debye_mean_of_the_sound_speeds_in_km/s": 3.34, "highest_sound_speed_in_any_direction_in_km/s": 7.5, "lowest_sound_speed_in_any_direction_in_km/s": 2.37, "acoustic_impedance_of_a_polycrystal_in_MRayl": 44.8, "Debye_temperature_from_the_elastic_constants_in_K": 455, "least_lattice_thermal_conductivity_at_300_K_by_Cahill's_model_in_W/(m_K)": 1.21, "lattice_thermal_conductivity_at_300_K_by_Slack's_formula_in_W/(m_K)": null}, "structure": {"cell": {"a": 3.732}, "sites": [["Mg", "1a", 0, 0, 0], ["Ni", "3c", 0, 0.5, 0.5], ["C", "1b", 0.5, 0.5, 0.5]], "relaxed_in": "LDA", "starting_structure": "a calculated one from the Materials Project"}, "notes_on_the_results": {"notes": ["Sound, from the elastic constants by the DFT code's LDA: in a polycrystal 6.60 km/s lengthwise and 3.07 in shear, from a bulk modulus of 210 GPa, a shear modulus of 63.8 GPa and a density of 6.78 g/cm³. Its acoustic impedance is 44.8 MRayl.", "The three waves' speeds in km/s are 7.50, 2.37 and 2.37 along a. Over all directions they range from 2.37 to 7.50.", "Debye temperature: 455 K, from a mean speed of 3.34 km/s, which is over the single crystal's directions and weights the slowest waves most.", "Cahill's model gives 1.21 W/(m K) at 300 K for the conductivity that its lattice would have as a glass, which is roughly the least that it could have.", "In LDA it is a metal, whose electrons carry and scatter heat, so Slack's estimate is left out."]}, "run_times": {"this_calculation": ["LDA relaxation in a fixed cell for the elastic constants, 2 runs (5 atoms, 18×18×18 k-mesh, 1 step): 9 s each on 16 vCPUs."]}}